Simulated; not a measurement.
{"formula": "VS4", "space_group": "C2/c", "property": "orbital make-up of the electronic states", "method": {"name": "r²SCAN+rVV10, with Löwdin's projections of the states", "program": "our DFT code", "known_error": "In our tests on 61 crystals, our DFT code and VASP agreed within 0.05 eV on a centre and 1 point on a share nine times in ten, but another choice of orbitals often changes a share by 10 to 60% of itself, and typically moves a centre by 0.1 eV, or by 0.3 for an early metal's d and 0.7 for a metal's p."}, "notes": ["Our DFT code projects the states on free atoms' orbitals, made orthogonal by Löwdin's method, and our own script averages over energy, so counts and shares are approximate.", "A shell's centre is the mean energy of the middle 80% of its filled states, over all its element's atoms, and its marks are the means around their 10% and 90% points. Its count includes its share of the bonds, so a formally empty shell has one too.", "Energies are from the valence-band top, and states are counted down to −17 eV. A shell may have gaps between its marks, so its centre is a mean and needn't be a level. Weight in a distant band can pull a mark far out, and the centre too.", "The shares of the highest filled and the lowest empty state are means over any states that are degenerate with them. Those within 0.3 eV can differ, since a flatter band nearby can outweigh that state.", "The rest of the states lies in shells that aren't named, such as most elements' outer s, or in no orbital, as between the atoms. Most metals' empty p shells aren't projected on, so their neighbours' counts and shares take in part of that weight.", "The remaining notes are on the crystal's structure and ground state.", "Without a U, the gap in r²SCAN+rVV10 of a compound with moments on an open d shell can be several times too narrow.", "r²SCAN+rVV10 can choose the wrong magnetic order, or give one to a crystal that really has none."], "values": {"filled_shells": {"V 3d": {"electrons_per_atom": 3.9, "centre_eV": -2.21, "lower_mark_eV": -6.9, "upper_mark_eV": -0.4}, "S 3p": {"electrons_per_atom": 4.2, "centre_eV": -3.89, "lower_mark_eV": -7.6, "upper_mark_eV": -1.3}}, "shares_within_0.3_eV_of_the_valence_band_top_percent": {"V 3d": 68, "S 3p": 30, "the rest": 2}, "shares_within_0.3_eV_of_the_conduction_band_bottom_percent": {"S 3p": 52, "V 3d": 43, "the rest": 5}, "shares_of_the_highest_filled_state_percent": {"V 3d": 71, "S 3p": 28, "the rest": 1}, "shares_of_the_lowest_empty_state_percent": {"S 3p": 54, "V 3d": 41, "the rest": 5}}, "structure": {"cell": {"a": 12.808, "b": 10.344, "c": 6.792, "beta": 110.87}, "sites": [["V", "8f", 0.1259, 0.2486, 0.3759], ["S", "8f", 0.0168, 0.3464, 0.0278], ["S", "8f", 0.0317, 0.1509, 0.0422], ["S", "8f", 0.2225, 0.2021, 0.7443], ["S", "8f", 0.247, 0.0687, 0.5467]], "relaxed_in": "r²SCAN+rVV10", "starting_structure": "a measured one from the Crystallography Open Database"}, "ground_state": {"method": "r²SCAN+rVV10", "program": "our DFT code", "energy_above_hull_meV_per_atom": 0, "magnetic_order": "antiferromagnetic"}, "run_times": {"this_property": ["Our DFT code, r²SCAN+rVV10 single point with density of states (40 atoms, 36 k-points, 270-point k-mesh for the density of states, spin-polarised): 6.2 min on 16 vCPUs (AMD EPYC)."]}}